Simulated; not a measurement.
{"material": "amorphous Sb₅₀As₁₉S₃₁", "nominal_atomic_percent": {"As": 19.0, "S": 31.0, "Sb": 50.0}, "how_its_cells_were_made": "A learned potential (a NEP) cooled 6 melts of about 100 atoms (starting temperature 1200 K) at 0.7 K/ps, under 0.3 GPa, and another, PET-MAD, annealed them. VASP, in r²SCAN+rVV10 without spin, then relaxed each glass's atoms and volume at 0 K. The melts were cooled under a load, which was chosen to bring six trial glasses near their measured densities. So fast a quench leaves more disorder than a real glass has, and the composition may really crystallise or unmix.", "cell": "Number 4 of 6. One cell's values scatter about the glass's.", "atoms_in_the_cell": {"As": 19, "S": 32, "Sb": 51}, "structure": {"method": "A learned potential's quench, last relaxed in r²SCAN+rVV10 by our DFT code.", "cubic_cell_side_angstrom": 14.177, "positions_angstrom": {"As": [[12.02, 14.08, 12.02], [10.83, 11.98, 4.94], [6.09, 11.72, 9.93], [8.92, 4.11, 12.14], [8.4, 6.63, 4.4], [10.56, 4.66, 10.38], [3.49, 10.77, 7.91], [7.55, 12.72, 2.76], [3.64, 9.65, 12.13], [12.58, 2.94, 6.87], [11.4, 6.39, 6.89], [10.37, 6.83, 2.85], [6.74, 7.1, 12.17], [11.22, 4.55, 3.36], [9.12, 0.99, 5.32], [6.28, 3.84, 5.47], [10.78, 4.28, 5.77], [5.91, 10.66, 7.74], [7.3, 2.03, 4.08]], "S": [[5.61, 13.91, 6.29], [13.66, 0.6, 4.27], [6.99, 5.94, 2.68], [13.43, 10.68, 13.23], [2.95, 6.37, 13.46], [2.61, 2.53, 5.15], [14.15, 6.78, 4.55], [2.48, 1.85, 1.77], [0.44, 11.68, 6.15], [2.52, 8.76, 1.58], [0.69, 12.52, 9.65], [4.94, 3.67, 14.09], [10.14, 1.56, 1.55], [4.24, 4.79, 8.22], [9.48, 9.83, 7.53], [12.0, 12.75, 1.47], [12.04, 8.27, 9.74], [4.04, 11.28, 4.13], [6.66, 12.53, 13.6], [1.69, 7.73, 7.78], [1.72, 12.42, 1.65], [10.34, 7.83, 12.71], [1.69, 2.57, 8.89], [13.83, 3.57, 11.82], [10.22, 10.37, 3.42], [13.24, 9.1, 2.19], [2.07, 1.01, 12.22], [3.07, 5.46, 3.08], [7.98, 9.43, 0.64], [13.5, 1.89, 0.87], [6.8, 2.0, 8.87], [11.63, 4.98, 0.16]], "Sb": [[9.55, 8.58, 9.69], [9.23, 5.95, 8.42], [4.18, 12.25, 0.47], [0.23, 13.73, 7.48], [1.33, 5.73, 6.43], [4.18, 7.64, 10.54], [6.57, 1.89, 0.47], [0.23, 1.5, 10.62], [11.88, 8.56, 4.23], [13.77, 13.11, 13.85], [4.93, 7.74, 14.06], [12.51, 12.0, 10.38], [5.83, 0.42, 12.09], [4.23, 3.33, 3.47], [8.49, 12.76, 9.39], [11.61, 10.36, 0.8], [4.85, 7.16, 2.91], [7.5, 9.13, 4.86], [8.75, 6.3, 13.85], [8.59, 2.78, 7.31], [2.95, 8.98, 6.02], [1.07, 3.26, 13.94], [1.97, 0.51, 3.72], [4.83, 2.43, 7.3], [6.85, 4.96, 10.65], [7.76, 12.84, 5.5], [5.36, 7.38, 5.94], [9.67, 13.45, 13.28], [9.59, 11.11, 11.55], [1.56, 8.45, 13.43], [1.73, 10.51, 3.16], [13.9, 4.61, 3.36], [6.35, 10.32, 2.36], [11.8, 10.51, 6.98], [8.55, 3.38, 2.06], [11.54, 13.35, 7.96], [3.4, 12.75, 6.07], [5.29, 0.03, 2.39], [13.93, 5.7, 0.71], [2.65, 4.53, 10.07], [7.01, 10.3, 12.61], [4.82, 3.22, 11.65], [13.34, 5.1, 8.24], [12.14, 6.6, 11.56], [4.29, 13.62, 9.78], [11.02, 2.07, 8.92], [2.67, 12.7, 12.05], [8.52, 0.86, 11.15], [11.49, 2.52, 13.79], [13.34, 12.38, 3.91], [6.24, 8.22, 8.68]]}}, "density": {"method": "The volume that VASP's r²SCAN+rVV10 gave after the learned potential's quench.", "known_error": "It was about 4% under the measured density in 32 chalcogenide glasses and films.", "g_per_cm3": 5.05}, "thermal_conductivity": {"method": "Calculated by the harmonic theory of Allen and Feldman, in r²SCAN+rVV10 without spin, by our plane-wave PAW DFT code. That relaxed the cell's atoms again at its volume, to 0.003 eV/Å, and found its force constants by perturbation theory, at 300 eV and Γ. They were interpolated to 4×4×4 wavevectors. The long-ranged forces of the Born charges are left out in this cell, where the filled and empty levels at that k-point, which may be a defect's, lie within 0.5 eV, and the levels there are smeared by 0.05 eV. A mode's diffusivity sums its couplings to the others by the heat flux, and we gave that sum's delta function a Gaussian's standard deviation of 0.4 meV, which is four spacings of the lower half of the modes. The modes have Bose–Einstein statistics, and the structure is frozen at every temperature. Anharmonicity, the long free paths of sound waves, any electrons' heat and a film's interfaces are left out.", "known_error": "It usually reads low, and it failed its check on changes. For about 35 chalcogenide glasses and films at room temperature, it gave a median of about 0.75 of the measured value, and 0.6 to 1.15 for eight in ten. Most bulk selenides read about 0.7, as did Ge₂Sb₂Te₅, the best-measured film, while one laboratory's films and two Te-rich glasses mostly read high. It followed the changes among bulk Ge–Ga–Se glasses, but among like tellurides it did worse than assuming none. Other temperatures are unchecked, and many such glasses soften or crystallise below 600 K.", "at_300_k_w_per_m_k": 0.177, "along_x_y_and_z_at_300_k_w_per_m_k": [0.179, 0.182, 0.17], "by_temperature_w_per_m_k": {"100 K": 0.158, "150 K": 0.168, "200 K": 0.173, "250 K": 0.175, "300 K": 0.177, "400 K": 0.178, "500 K": 0.179, "600 K": 0.179}}, "run_times": ["r²SCAN+rVV10 relaxation, perturbation theory and Allen–Feldman sums in our DFT code (102 atoms): 688 s on 16 vCPUs (AMD EPYC)."]}